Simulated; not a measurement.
{"formula": "Na5AgS3", "space_group": "C2/c", "property": "electric field gradients and quadrupole couplings", "method": {"name": "r²SCAN", "program": "dft", "known_error": "In our tests on 74 crystals, 83 quadrupole couplings of various elements lay typically 10% from the measured ones, and within 25% four times in five, though small ones can be far off."}, "notes": ["The gradients are for atoms at rest. Vzz is the tensor's principal value of largest size. A coupling is the size of eQVzz/h, for the isotope's tabulated quadrupole moment Q (Stone, IAEA, INDC(NDS)-0833, 2021). A site's number counts its element's sites in the structure's order.", "The remaining notes are on the crystal's structure and ground state.", "r²SCAN puts Cu's and Ag's filled d levels too high, so such a compound's gap is typically 0.6 to 1.1 eV too narrow, and can close."], "caution": "Some of these results are doubtful; see the notes after them.", "structure": {"cell": {"a": 14.337, "b": 6.43, "c": 9.122, "beta": 108.54}, "sites": [["Na", "4e", 0, 0.245, 0.25], ["Na", "8f", 0.1646, 0.2494, 0.585], ["Na", "8f", 0.1639, 0.2515, 0.0792], ["Ag", "4e", 0, 0.7377, 0.25], ["S", "4a", 0, 0, 0], ["S", "8f", 0.1641, 0.4959, 0.8319]], "relaxed_in": "r²SCAN", "starting_structure": "a calculated one from the Alexandria database"}, "values": {"sites": {"Na1": {"Vzz_1e21_V_per_m2": -0.27, "asymmetry": 0.7, "Vzz_axis": "along b", "isotope": "23Na", "quadrupole_coupling_size_MHz": 0.674, "highest_NQR_line_MHz": 0.364}, "Na2": {"Vzz_1e21_V_per_m2": 0.33, "asymmetry": 0.25, "Vzz_axis": "at 82° to its shortest bond (to S)", "isotope": "23Na", "quadrupole_coupling_size_MHz": 0.82, "highest_NQR_line_MHz": 0.414}, "Na3": {"Vzz_1e21_V_per_m2": 0.25, "asymmetry": 0.02, "Vzz_axis": "at 85° to its shortest bond (to S)", "isotope": "23Na", "quadrupole_coupling_size_MHz": 0.633, "highest_NQR_line_MHz": 0.317}, "Ag": {"Vzz_1e21_V_per_m2": -3.59, "asymmetry": 0.93}, "S1": {"Vzz_1e21_V_per_m2": 7.8, "asymmetry": 0.01, "isotope": "33S", "quadrupole_coupling_size_MHz": 13.1, "highest_NQR_line_MHz": 6.54}, "S2": {"Vzz_1e21_V_per_m2": 4.85, "asymmetry": 0.05, "isotope": "33S", "quadrupole_coupling_size_MHz": 8.13, "highest_NQR_line_MHz": 4.07}}}, "ground_state": {"method": "r²SCAN", "program": "dft", "energy_above_hull_meV_per_atom": 36, "magnetic_order": "none"}, "notes_on_the_results": {"notes": ["Where the asymmetry is near 1, Vzz's sign and axis say little."]}, "run_times": {"this_property": ["r²SCAN single point with electric field gradients (18 atoms, 108 k-points): 4 s on 16 vCPUs (AMD EPYC)."]}}